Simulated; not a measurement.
{"formula": "BaPdPtAu3", "space_group": "P-6m2", "property": "Bader charges", "method": {"name": "r²SCAN, with Bader's analysis of the density", "program": "our DFT code", "known_error": "In our tests on over 100 crystals, our DFT code's and VASP's mean charges of an element differed by 0.01 e in the median, and by about 0.3 e at most, in perchlorates, where our DFT code's match a calculation with all the electrons."}, "notes": ["A Bader charge is not an oxidation state: in a salt it's usually smaller, and in an alloy it also counts how the atoms share the space.", "Our own script averages the atoms' charges, and gives any maximum of the density on a bond between two like atoms of a non-metal or metalloid to those atoms.", "Electrons between the atoms, as in an electride, count as an atom's unless the density has a maximum there.", "The values leave out spin–orbit coupling."], "values": {"mean_charges_e": {"Ba": 1.38, "Pd": -0.15, "Pt": -0.45, "Au": -0.26}, "mean_basin_volumes_Å3": {"Ba": 24.2, "Pd": 17.7, "Pt": 20.5, "Au": 21.0}}, "structure": {"cell": {"a": 5.684, "c": 4.485}, "sites": [["Ba", "1a", 0, 0, 0], ["Pd", "1c", "1/3", "2/3", 0], ["Pt", "1e", "2/3", "1/3", 0], ["Au", "3k", 0.4997, 0.5003, 0.5]], "relaxed_in": "r²SCAN", "starting_structure": "a calculated one from the Open Quantum Materials Database"}, "ground_state": {"method": "r²SCAN", "program": "our DFT code", "energy_above_hull_meV_per_atom": 27, "magnetic_order": "none"}, "run_times": {"this_property": ["Our DFT code, r²SCAN single point with Bader charges (6 atoms, 891 k-points): 19 s on 4 vCPUs (AMD EPYC)."]}}